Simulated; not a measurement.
{"formula": "BaSr2RhO6", "space_group": "P2_1/c", "property": "refractive index and optical absorption", "method": {"name": "r²SCAN by independent particles, moved to HSE06's gap, without excitons, local fields, phonons or spin–orbit coupling", "program": "dft", "known_error": "We have no test on magnets, and in our tests on 54 other crystals with direct gaps over 1.2 eV, it missed the refractive index measured below the gap by 3% on average."}, "notes": ["The onsets share the error of HSE06's gap. In our one test on a magnet of a 4d or 5d metal HSE06's gap was about 2 eV wider than the measured one, and in 44 magnetic insulators of 3d metals it missed by 0.7 eV on average.", "The remaining notes are on the crystal's structure and ground state.", "r²SCAN can choose the wrong magnetic order, or give one to a crystal that really has none."], "caution": "Some of these results are doubtful; see the notes after them.", "structure": {"cell": {"a": 5.813, "b": 6.309, "c": 10.204, "beta": 123.99}, "sites": [["Ba", "2a", 0, 0, 0], ["Sr", "4e", 0.2199, 0.0489, 0.7343], ["Rh", "2d", 0.5, 0, 0.5], ["O", "4e", 0.1902, 0.1603, 0.4662], ["O", "4e", 0.2598, 0.7493, 0.9113], ["O", "4e", 0.4069, 0.0808, 0.2926]], "relaxed_in": "r²SCAN", "starting_structure": "a calculated one from the Alexandria database"}, "values": {"refractive_index_at_long_wavelengths": 2.58, "electronic_permittivity": 6.66, "refractive_index_at_589_nm": 3.35, "refractive_index_at_589_nm_by_polarisation": {"at 9° from a": 3.22, "along b": 3.11, "nearly perpendicular to the ab plane": 3.75}, "birefringence_at_long_wavelengths": 0.062, "birefringence_at_589_nm": 0.64, "abbe_number": null, "onset_of_direct_absorption_at_1_per_μm_eV": 1.59, "onset_above_band_gap_eV": 0.08, "onset_of_direct_absorption_at_10_per_μm_eV": 1.92, "direct_absorption_at_589_nm_per_μm": 35, "efficiency_of_an_ideal_solar_cell_0.5_μm_thick_by_direct_absorption_percent": 28.6}, "ground_state": {"method": "r²SCAN", "program": "dft", "energy_above_hull_meV_per_atom": 92, "magnetic_order": "antiferromagnetic"}, "notes_on_the_results": {"notes": ["Every transition is moved up by 0.81 eV, which makes the least direct gap 1.54 eV, as in HSE06. The band gap in HSE06 is 1.51 eV, and without phonons nothing is absorbed between the two.", "The transition across r²SCAN's least direct gap is forbidden or nearly so: its Kane energy 2|p|²/m is under 0.01 eV. No transition at that point up to 3.0 eV higher has a mean Kane energy of 1 eV.", "Some polarisation reaches 1 per μm at 1.58 eV, and at 1.67 eV all of them do, a spread of 0.08 eV. The first polarisation lies at 12° from c and the last perpendicular to the bc plane, 79° apart.", "Up to 9 eV, the mean ε₂, smoothed by 0.1 eV, has peaks of 9.8 at 2.1 eV, 1.8 at 4.2 eV, 5.4 at 5.7 eV and 6.0 at 7.1 eV.", "Light of 589 nm lies above the direct gap, so the index there is the real part of a complex one, which we haven't tested and which can change fast with the wavelength. The mean index doesn't rise from 656 nm to 486, where it is 3.72 and 2.47, so it has no Abbe number.", "Sunlight (AM1.5G) offers 28.5 mA/cm² above the band gap of 1.51 eV, of which a film 500 nm thick on a mirror, with no reflection at its front, absorbs 25.6. With only the radiative loss of a perfect absorber with that gap, a film's efficiency would be 28.6%. That is as uncertain as the absorption near the edge.", "The shift exceeds the gap that it corrects, so the strength of the absorption near the edge is uncertain. Where that absorption is strong, the index is uncertain too, even at long wavelengths. In a magnet one shift for all transitions is crude, and those within an ion's own shell, which colour many such crystals, are missing.", "The remaining notes are on the crystal's structure and ground state.", "Without a U, the gap in r²SCAN of a compound with moments on an open d shell can be several times too narrow.", "The ground state leaves out spin–orbit coupling, which is strong on Rh, and can change or remove the moments, and with them the order and any gap."]}, "run_times": {"this_property": ["HSE06 single point with band energies (40 atoms, 12 k-points, bands at 6 k-points, spin-polarised): 84 s on 32 vCPUs (AMD EPYC).", "r²SCAN single point with independent-particle optics (40 atoms, 72 k-points, 36-point k-mesh for the optics, 374 bands, k·p interpolation between the k-points, spin-polarised): 2.7 min on 16 vCPUs (AMD EPYC).", "r²SCAN single point with independent-particle optics (40 atoms, 72 k-points, 1 k-point for the optics, 132 empty bands, spin-polarised): 2.1 min on 16 vCPUs (AMD EPYC).", "Together these used 2.0 vCPU-hours."]}}